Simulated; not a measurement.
{"formula": "K5AgO2S", "space_group": "P4/mmm", "property": "refractive index and optical absorption", "method": {"name": "r²SCAN+rVV10 by independent particles, moved to HSE06's gap, without excitons, local fields, phonons or spin–orbit coupling", "program": "dft", "known_error": "In our tests on 54 crystals with direct gaps over 1.2 eV, it missed the refractive index measured below the gap by 3% on average, while Abbe numbers were about a quarter too high, and absorption near the edge was often only half the measured."}, "notes": ["The onsets share the error of HSE06's gap. In our tests on 80 compounds of Cu or Ag, HSE06 missed the measured gap by 0.35 eV on average, and was usually too narrow.", "The remaining notes are on the crystal's structure and ground state.", "r²SCAN+rVV10 puts Cu's and Ag's filled d levels too high, so such a compound's gap is typically 0.6 to 1.1 eV too narrow, and can close."], "values": {"refractive_index_at_long_wavelengths": 1.74, "electronic_permittivity": 3.03, "refractive_index_at_589_nm": 1.8, "refractive_index_at_589_nm_by_polarisation": {"across c": 1.77, "along c": 1.86}, "birefringence_at_long_wavelengths": 0.074, "birefringence_at_589_nm": 0.092, "abbe_number": 15, "onset_of_direct_absorption_at_1_per_μm_eV": 3.42, "onset_above_band_gap_eV": 0.49, "onset_of_direct_absorption_at_10_per_μm_eV": 4.1, "direct_absorption_at_589_nm_per_μm": 0, "efficiency_of_an_ideal_solar_cell_0.5_μm_thick_by_direct_absorption_percent": 1.5}, "structure": {"cell": {"a": 5.166, "c": 9.114}, "sites": [["K", "1a", 0, 0, 0], ["K", "4i", 0, 0.5, 0.2394], ["Ag", "1b", 0, 0, 0.5], ["O", "2g", 0, 0, 0.2803], ["S", "1c", 0.5, 0.5, 0]], "relaxed_in": "r²SCAN+rVV10", "starting_structure": "a calculated one from the Open Quantum Materials Database"}, "ground_state": {"method": "r²SCAN+rVV10", "program": "dft", "energy_above_hull_meV_per_atom": 33, "magnetic_order": "none"}, "notes_on_the_results": {"notes": ["Every transition is moved up by 1.10 eV, which makes the least direct gap 3.01 eV, as in HSE06. The band gap in HSE06 is 2.93 eV, and without phonons nothing is absorbed between the two.", "The transition across r²SCAN+rVV10's least direct gap, at X, is forbidden or nearly so: its Kane energy 2|p|²/m is under 0.01 eV. The first transition at that point whose mean Kane energy is 1 eV or more lies 1.45 eV higher.", "Direct absorption that is under 1 per μm, but can still matter in a thick piece, begins at the least direct gap of 3.01 eV.", "Some polarisation reaches 1 per μm at 3.39 eV, and at 3.74 eV all of them do, a spread of 0.35 eV. By axis, it is first reached at 3.74 eV across c and 3.39 eV along c.", "Up to 10 eV, the mean ε₂, smoothed by 0.1 eV, has peaks of 3.0 at 4.6 eV, 3.4 at 6.3 eV and 3.6 at 8.0 eV.", "Sunlight (AM1.5G) offers 2.2 mA/cm² above the band gap of 2.93 eV, of which a film 500 nm thick on a mirror, with no reflection at its front, absorbs 0.6 by direct transitions. With only the radiative loss of a perfect absorber with that gap, a film's efficiency would be 1.5%."]}, "run_times": {"this_property": ["HSE06 single point with band energies (9 atoms, 75 k-points, bands at 4 k-points): 17 s on 16 vCPUs (AMD EPYC).", "r²SCAN+rVV10 single point with independent-particle optics (9 atoms, 64 k-points, 85 bands, k·p interpolation between the k-points): 47 s on 4 vCPUs (Intel Xeon).", "r²SCAN+rVV10 single point with independent-particle optics (9 atoms, 64 k-points, 1 k-point for the optics, 17 empty bands): 22 s on 4 vCPUs (Intel Xeon).", "Together these used 9.1 vCPU-minutes."]}}